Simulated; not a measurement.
{"formula": "Ti6V7", "space_group": "R-3m", "property": "Bader charges", "method": {"name": "r²SCAN, with Bader's analysis of the density", "program": "our DFT code", "known_error": "In our tests on over 100 crystals, our DFT code's and VASP's mean charges of an element differed by 0.01 e in the median, and by about 0.3 e at most, in perchlorates, where our DFT code's match a calculation with all the electrons."}, "notes": ["Sites are numbered by element in the order of the structure's list, and are given only where an element's atoms differ by 0.05 e or more.", "A Bader charge is not an oxidation state: in a salt it's usually smaller, and in an alloy it also counts how the atoms share the space.", "Our own script averages the atoms' charges, and gives any maximum of the density on a bond between two like atoms of a non-metal or metalloid to those atoms.", "Electrons between the atoms, as in an electride, count as an atom's unless the density has a maximum there."], "values": {"mean_charges_e": {"Ti": 0.7, "V": -0.6}, "charges_of_unlike_sites_e": {"Ti1": 0.72, "Ti2": 1.09, "Ti3": 0.28, "V1": -0.48, "V2": -0.62}, "mean_basin_volumes_Å3": {"Ti": 13.6, "V": 16.5}}, "structure": {"cell": {"a": 4.922, "c": 28.109}, "sites": [["Ti", "6c", 0, 0, 0.1665], ["Ti", "6c", 0, 0, 0.3512], ["Ti", "6c", 0, 0, 0.4573], ["V", "3a", 0, 0, 0], ["V", "18h", 0.1651, 0.8349, 0.7413]], "relaxed_in": "r²SCAN", "starting_structure": "a calculated one from the Open Quantum Materials Database"}, "ground_state": {"method": "r²SCAN", "program": "our DFT code", "energy_above_hull_meV_per_atom": 121, "magnetic_order": "none"}, "run_times": {"this_property": ["Our DFT code, r²SCAN single point with Bader charges (13 atoms, 512 k-points, spin-polarised): 2.5 min on 16 vCPUs (AMD EPYC)."]}}